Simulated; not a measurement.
{"formula": "PuV3O9", "space_group": "C2/c", "property": "Bader charges", "method": {"name": "r²SCAN+U (U = 1 eV on Pu and 1 eV on V), with Bader's analysis of the density", "program": "our DFT code", "known_error": "In our tests on over 100 crystals, our DFT code's and VASP's mean charges of an element differed by 0.01 e in the median, and by about 0.3 e at most, in perchlorates, where our DFT code's match a calculation with all the electrons."}, "notes": ["Sites are numbered by element in the order of the structure's list, and are given only where an element's atoms differ by 0.05 e or more.", "A Bader charge is not an oxidation state: in a salt it's usually smaller, and in an alloy it also counts how the atoms share the space.", "Our own script averages the atoms' charges, and gives any maximum of the density on a bond between two like atoms of a non-metal or metalloid to those atoms.", "The values leave out spin–orbit coupling.", "The remaining notes are on the crystal's structure and ground state.", "The ground state's two gaps alone don't show whether spin–orbit coupling has inverted the bands.", "With spin–orbit coupling a gap in r²SCAN+U is usually too narrow, unless the bands are inverted, so it needn't be nearer the real one than the gap without.", "r²SCAN+U can choose the wrong magnetic order, or give one to a crystal that really has none."], "caution": "The crystal's structure or ground state is in some doubt; see the notes after the results.", "structure": {"cell": {"a": 15.457, "b": 7.432, "c": 10.856, "beta": 126.59}, "sites": [["Pu", "4c", 0.25, 0.25, 0], ["V", "4e", 0, 0.4506, 0.25], ["V", "8f", 0.1071, 0.1038, 0.1707], ["O", "4a", 0, 0, 0], ["O", "8f", 0.0591, 0.3123, 0.1862], ["O", "8f", 0.0952, 0.4214, 0.8925], ["O", "8f", 0.1473, 0.0264, 0.8205], ["O", "8f", 0.2086, 0.1377, 0.1604]], "relaxed_in": "r²SCAN+U (U = 1 eV on Pu and 1 eV on V)", "starting_structure": "a calculated one from the Alexandria database"}, "values": {"mean_charges_e": {"Pu": 2.34, "V": 2.31, "O": -1.03}, "charges_of_unlike_sites_e": {"O1": -1.07, "O2": -1.07, "O3": -1.01, "O4": -1.02, "O5": -1.0}, "mean_basin_volumes_Å3": {"Pu": 19.0, "V": 7.8, "O": 19.6}}, "ground_state": {"method": "r²SCAN+U", "program": "our DFT code", "energy_above_hull_meV_per_atom": 35, "magnetic_order": "ferromagnetic"}, "notes_on_the_results": {"notes": ["The basins leave out 13% of the cell, where the density is under 0.001 electrons per bohr³.", "The remaining notes are on the crystal's structure and ground state.", "The ground state's moments on plutonium are the spins alone, without the orbital moments that spin–orbit coupling brings. The real moments on plutonium, and their order, may be quite different, or they may vanish."]}, "run_times": {"this_property": ["Our DFT code, r²SCAN+U single point with Bader charges (26 atoms, 128 k-points, spin-polarised): 2.7 min on 16 vCPUs (Intel Xeon)."]}}